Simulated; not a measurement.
{"formula": "Pd7B3", "space_group": "P6_3mc", "property": "relaxed structure and formation energy", "method": {"name": "r²SCAN", "program": "dft", "known_error": "On alloys and other crystals with few anions or none in our tests, it missed measured formation enthalpies by 0.05 eV per atom and volumes by 1.5% on average. Its competing phases and elements may have used one too. Put on one zero, their energies agreed within 0.13 meV per atom in nine of ten, but about one magnetic run in fifty ended in another state."}, "notes": ["A learned potential took the relaxation's first steps, and DFT finished it. No distortion of lower symmetry was looked for, except any that an order of spins or orbitals brings, so the crystal may be unstable against one.", "The hull is built from a list of measured and predicted phases of these elements, in the same method. Most of those were relaxed by a learned potential and then loosely by DFT, which in a few left the potential's cell as it was.", "In our tests the cohesive energies of 22 transition metals missed by 0.4 eV per atom on average, and a compound carries its elements' errors in proportion.", "The states at the Fermi level are averaged over about 0.1 eV.", "A label such as Pd1 counts that element's sites, in the structure's order.", "Our list of phases has no other structure of this formula, so none was compared."], "values": {"formation_energy_eV_per_atom": -0.247, "energy_above_hull_meV_per_atom": 26, "cohesive_energy_eV_per_atom": 4.97, "band_gap_eV": 0.0, "states_at_fermi_level_per_eV_per_atom": 0.35, "unenhanced_sommerfeld_coefficient_mJ_per_K2_per_mol_of_atoms": 0.83, "density_g_per_cm3": 10.47, "volume_Å3_per_atom": 12.33, "magnetic_order": "none", "dimensions_of_bonding": 3, "is_polar": true, "nearest_neighbours_Å": {"Pd–B": 2.11}, "neighbours": {"Pd1": "3 B at 2.22 Å and 12 Pd (6 at 2.81, 3 at 2.89 and 3 at 3.02 Å)", "Pd2": "3 B (1 at 2.11 and 2 at 2.26 Å) and 11 Pd at 2.83 to 2.99 Å", "Pd3": "4 B (2 at 2.14 and 2 at 2.78 Å, the nearest two 101° apart) and 11 Pd at 2.72 to 3.02 Å", "B": "8 Pd (6 at 2.11 to 2.26 and 2 at 2.78 Å)"}, "lowest_mixture_of_other_formulas": [{"formula": "Pd2B", "space_group": "Pnnm", "share_of_atoms": 0.6, "formation_energy_eV_per_atom": -0.277, "structure_is_from": "the Materials Project"}, {"formula": "Pd3B", "space_group": "Pnma", "share_of_atoms": 0.4, "formation_energy_eV_per_atom": -0.266, "structure_is_from": "the Materials Project"}], "energy_above_that_mixture_meV_per_atom": 26}, "structure": {"cell": {"a": 7.639, "c": 4.879}, "sites": [["Pd", "2b", "1/3", "2/3", 0], ["Pd", "6c", 0.1235, 0.8765, 0.1655], ["Pd", "6c", 0.4543, 0.5457, 0.526], ["B", "6c", 0.1886, 0.8114, 0.7715]], "relaxed_in": "r²SCAN", "before_relaxation": {"source": "a calculated one from the Alexandria database", "space_group": "P6_3mc", "cell": {"a": 7.687, "c": 4.926}, "sites": [["Pd", "2b", "1/3", "2/3", 0], ["Pd", "6c", 0.1237, 0.8763, 0.1671], ["Pd", "6c", 0.4545, 0.5455, 0.524], ["B", "6c", 0.1887, 0.8113, 0.7724]]}}, "notes_on_the_results": {"notes": ["The formation energy is relative to fcc Pd (ferromagnetic in r²SCAN, unlike the real metal; the moments lower it by about 10 meV per atom) and α-rhombohedral B.", "The relaxed crystal is itself among the listed phases, one from Alexandria.", "No lower state came from starting with parallel spins."]}, "run_times": {"relaxation_and_ground_state": ["The learned potential PET-MAD, first guess at the structure, which DFT may not use (20 atoms): 18 s on 4 vCPUs (AMD EPYC).", "r²SCAN single point, 2 runs (20 atoms, spin-polarised): 25 s (175 k-points, light settings) and 60 s (45 k-points) on 4 vCPUs (AMD EPYC).", "r²SCAN single point, 2 runs (20 atoms, 175 k-points, light settings): 3 s and 3 s (spin-polarised) on one H100 GPU.", "r²SCAN single point (20 atoms, 490 k-points): 20 s on 16 vCPUs (Intel Xeon).", "r²SCAN relaxation (20 atoms, 200 k-points, 6 steps): 4 s on one H100 GPU.", "r²SCAN single point with band energies (20 atoms, 200 k-points, bands at 108 k-points): 29 s on 16 vCPUs (Intel Xeon).", "Together these used 20 vCPU-minutes and 11 s of an H100."]}}